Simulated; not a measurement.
{"formula": "Rb3AuBrCl", "space_group": "P2_1/m", "property": "Mössbauer parameters", "of": {"nucleus": "197Au"}, "method": {"name": "r²SCAN+rVV10", "program": "dft", "known_error": "Those of linear gold(I) were 11 to 38% too small, and those of square-planar gold(III) up to 1.9 mm/s off, most of all where the measured one is near zero."}, "notes": ["Spin–orbit coupling is left out, which can move the gradients at and beside Au. In our tests it moved some heavy elements' by next to nothing, and Bi's in Bi₂Se₃ by over half.", "The line was fitted to shifts from −1.47 to +2.45 mm/s, so one outside that range may be further off.", "The remaining notes are on the crystal's structure and ground state.", "In our tests on compounds of Rh, Ir, Pd, Pt or Au with oxygen or a halogen, the gap in r²SCAN+rVV10 was typically 30 to 50% narrower than HSE06's, which may itself be too wide."], "structure": {"cell": {"a": 8.214, "b": 4.491, "c": 12.856, "beta": 102.42}, "sites": [["Rb", "2e", 0.05, 0.25, 0.155], ["Rb", "2e", 0.2631, 0.25, 0.4925], ["Rb", "2e", 0.5542, 0.25, 0.1548], ["Au", "2e", 0.6429, 0.25, 0.7001], ["Br", "2e", 0.8693, 0.25, 0.3588], ["Cl", "2e", 0.2335, 0.25, 0.9541]], "relaxed_in": "r²SCAN+rVV10", "starting_structure": "a calculated one from the Alexandria database"}, "values": {"sites": {"Au": {"isomer_shift_mm_per_s": null, "quadrupole_splitting_mm_per_s": 0.29, "Vzz_1e21_V_per_m2": 2.69, "asymmetry": 0.34, "Vzz_axis": "at 59° to its shortest bond (to Rb)"}}}, "ground_state": {"method": "r²SCAN+rVV10", "program": "dft", "energy_above_hull_meV_per_atom": 92, "magnetic_order": "none"}, "notes_on_the_results": {"notes": ["The parameters are for atoms at rest. Velocities are for the γ ray of 77.3 keV. The splitting has the sign of eQVzz, for the ground level's tabulated quadrupole moment Q of +547 mb (Stone, IAEA, INDC(NDS)-0833, 2021).", "At Au the isomer shift comes out as +8.29 mm/s.", "By Löwdin's projections in the DFT code, Au's d orbitals hold 9.96 electrons, and dxy + dx²−y² − (dxz + dyz)/2 − dz² is 0.00, with z along the axis of Vzz. These counts move charge from anions to cations, so they compare only between sites with like neighbours, and to about 0.03 electron. A positive imbalance makes Vzz more positive, but uneven p orbitals, which aren't counted, often outweigh it.", "The isomer shift is against a source in Pt, from the density at the nucleus by a straight line that is fitted to the measured shifts of 12 sites. It misses those by nearly a fifth of their range, so the shift isn't given as a value."]}, "run_times": {"this_property": ["r²SCAN+rVV10 single point with electric field gradients (12 atoms, 84 k-points): 28 s on 4 vCPUs (Intel Xeon).", "r²SCAN+rVV10 single point (12 atoms, 84 k-points): 19 s on 16 vCPUs (Intel Xeon).", "Together these used 6.9 vCPU-minutes."]}}